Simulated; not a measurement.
{"formula": "TlNbOBr4", "space_group": "C2", "property": "Seebeck coefficient against doping and temperature", "of": {"carriers": "holes"}, "method": {"name": "Boltzmann equation at a constant relaxation time, on HSE06's bands with spin–orbit coupling, as our own script fitted them to its levels and r²SCAN's", "program": "The DFT code and BoltzTraP2 26.3.1", "known_error": "In our only tests with gaps over 1 eV in r²SCAN, on three oxides and TiCoSb, whose gaps reach 2.2 eV, it fell short of all 14 measured coefficients, typically by a third."}, "notes": ["BoltzTraP2 interpolated the bands from 443 k-points that symmetry leaves distinct, and misses further points near the edges by about 1 meV.", "Each mass is that of one parabolic band with as many holes and the same conductivity or Seebeck coefficient.", "The values without an axis are for grains of all orientations side by side. In so low a symmetry the axes are the conductivity's principal ones, which are found anew at each doping and temperature.", "While one sign of carrier conducts, the coefficient depends on how the relaxation time changes with energy, and not on its length. The second set of values has scattering in proportion to the density of states, which in doped crystals missed measurements by more, nearly always falling short, and sometimes had the wrong sign.", "Doping only moves the Fermi level in the static crystal's bands, which is crude at 10²¹ per cm³. Phonon drag and polarons are left out, and whether the crystal can be so doped or so heated isn't calculated.", "The remaining notes are on the crystal's structure and ground state.", "The gap of a halide in r²SCAN+rVV10 is typically 25 to 35% too narrow, by our tests."], "caution": "Some of these results are doubtful; see the notes after them.", "structure": {"cell": {"a": 13.062, "b": 3.97, "c": 7.656, "beta": 107.62}, "sites": [["Tl", "2a", 0, 0, 0], ["Nb", "2b", 0, 0.5547, 0.5], ["O", "2b", 0, 0.9997, 0.5], ["Br", "4c", 0.1421, 0.4896, 0.3358], ["Br", "4c", 0.1467, 0.4902, 0.8084]], "relaxed_in": "r²SCAN+rVV10", "starting_structure": "a calculated one from the Materials Project"}, "values": {"net_doping_per_cm3": [1e+18, 1e+19, 1e+20, 1e+21], "seebeck_coefficient_microvolt_per_K": {"300 K": [460, 267, 106, 40], "600 K": [564, 368, 187, 74], "900 K": [632, 435, 246, 101]}, "seebeck_coefficient_with_scattering_by_density_of_states_microvolt_per_K": {"300 K": [401, 210, 59, -2], "600 K": [493, 297, 117, 16], "900 K": [551, 353, 165, 35]}, "seebeck_coefficient_by_axis_microvolt_per_K": {"best conducting": {"300 K": [462, 268, 108, 44], "600 K": [568, 372, 192, 78], "900 K": [638, 440, 252, 105]}, "second": {"300 K": [458, 264, 101, 49], "600 K": [550, 353, 168, 85], "900 K": [632, 435, 248, 110]}, "third": {"300 K": [454, 260, 100, 3], "600 K": [558, 362, 183, 24], "900 K": [602, 405, 213, 57]}}, "conductivity_over_relaxation_time_1e18_per_ohm_m_s": {"300 K": [0.045, 0.44, 4.0, 27], "600 K": [0.039, 0.39, 3.6, 26], "900 K": [0.034, 0.34, 3.2, 24]}, "conductivity_over_relaxation_time_by_axis_1e18_per_ohm_m_s": {"best conducting": {"300 K": [0.093, 0.92, 8.5, 62], "600 K": [0.083, 0.83, 7.8, 60], "900 K": [0.074, 0.73, 7.1, 56]}, "second": {"300 K": [0.021, 0.21, 1.9, 11], "600 K": [0.018, 0.17, 1.6, 11], "900 K": [0.014, 0.14, 1.3, 10]}, "third": {"300 K": [0.02, 0.19, 1.7, 7.9], "600 K": [0.016, 0.16, 1.5, 7.1], "900 K": [0.014, 0.14, 1.2, 6.4]}}, "undoped_seebeck_coefficient_microvolt_per_K": {"900 K": 184}, "undoped_seebeck_coefficient_with_scattering_by_density_of_states_microvolt_per_K": {"900 K": 549}, "undoped_seebeck_coefficient_by_axis_microvolt_per_K": {"best conducting": {"900 K": 177}, "second": {"900 K": -163}, "third": {"900 K": 1017}}, "undoped_conductivity_over_relaxation_time_1e18_per_ohm_m_s": {"900 K": 0.0002}, "undoped_conductivity_over_relaxation_time_by_axis_1e18_per_ohm_m_s": {"best conducting": {"900 K": 0.00044}, "second": {"900 K": 0.00011}, "third": {"900 K": 4.9e-05}}, "undoped_carriers_of_each_sign_per_cm3": {"900 K": 3500000000000000.0}, "fermi_level_below_the_valence_band_top_eV": {"300 K": [-0.07, -0.01, 0.09, 0.32], "600 K": [-0.21, -0.09, 0.06, 0.3], "900 K": [-0.37, -0.19, 0.0, 0.28]}, "conductivity_mass_in_electron_masses": {"300 K": [0.63, 0.64, 0.7, 1.0], "600 K": [0.72, 0.73, 0.78, 1.1], "900 K": [0.84, 0.84, 0.88, 1.2]}, "seebeck_mass_in_electron_masses": {"300 K": [0.77, 0.78, 0.83, 1.4], "600 K": [0.87, 0.87, 0.92, 1.3], "900 K": [0.98, 0.98, 1.0, 1.2]}, "highest_power_factor_over_relaxation_time_1e10_W_per_m_K2_s": {"300 K": 4.6, "600 K": 15, "900 K": 26}, "doping_at_that_power_factor_per_cm3": {"300 K": 7e+19, "600 K": 6e+20, "900 K": 6e+20}, "seebeck_coefficient_at_that_power_factor_microvolt_per_K": {"300 K": 127, "600 K": 93, "900 K": 132}, "with_a_coefficient_of_at_least_100_microvolt_per_K": {"highest_power_factor_over_relaxation_time_1e10_W_per_m_K2_s": {"600 K": 15}, "doping_at_that_power_factor_per_cm3": {"600 K": 5e+20}, "seebeck_coefficient_at_that_power_factor_microvolt_per_K": {"600 K": 101}}, "gap_of_these_bands_eV": 1.71}, "ground_state": {"method": "r²SCAN+rVV10", "program": "dft", "energy_above_hull_meV_per_atom": 0, "magnetic_order": "none"}, "notes_on_the_results": {"notes": ["The bands are r²SCAN's, corrected by a fit to HSE06's own levels at 58 k-points. Near the edges the fit misses a point that is left out of it by about 1 meV, on average.", "The bands have a gap of 1.71 eV, against a gap of 1.25 eV in r²SCAN with spin–orbit coupling.", "Within 0.3 eV of their top, the valence bands have maxima at the zone-boundary point k = (0, 0, 0.5) (one valley). Here k is in the reciprocal axes of the conventional cell. Valleys with a barrier of under 15 meV between them count as one.", "The undoped values hang on the gap, and the coefficient above all on the assumption that electrons and holes have the same relaxation time. At 900 K they hold only for a perfect crystal, since a real one's defects can outnumber so few carriers. At 900 K the coefficient can be tens of μV/K off, since the sums count no state over 18 kT from the Fermi level. At 300 and 600 K the gap is too wide for the sums to give them.", "The highest power factor is sought among the dopings of 10¹⁷ to 10²¹ per cm³ that give the coefficient the carriers' own sign, and leave the Fermi level within 0.5 eV of the gap. At 600 K its coefficient is under 100 μV/K in size, so the carriers' own conduction of heat would leave a poor thermoelectric."]}, "run_times": {"this_property": ["r²SCAN single point, 2 runs (7 atoms): 7 s (60 k-points) and 18 s (225 k-points) on 4 vCPUs (AMD EPYC).", "r²SCAN single point with band energies, 2 runs (7 atoms, 60 k-points): 8 s (bands at 12 k-points) and 17 s (bands at 88 k-points) on 4 vCPUs (AMD EPYC).", "r²SCAN+SOC single point with band energies, 7 runs (7 atoms, 60 k-points): from 7 s (bands at 8 k-points) to 20 s (bands at 194 k-points) on 16 vCPUs, summing to 88 s.", "Gaussian-process model of a hybrid's correction to the bands, 3 runs: 2 s each on 4 vCPUs (AMD EPYC), summing to 6 s.", "HSE06+SOC single point with band energies, 2 runs (7 atoms, 36 k-points, light settings): 61 s (bands at 20 k-points) and 78 s (bands at 25 k-points) on 16 vCPUs (AMD EPYC).", "BoltzTraP2, band interpolation and Boltzmann transport (7 atoms, 14 bands, 443 irreducible k-points): 8 s on 4 vCPUs (AMD EPYC).", "BoltzTraP2, band interpolation and search for valleys (7 atoms, 14 bands, 443 irreducible k-points): 5 s on 4 vCPUs (AMD EPYC).", "Together these used 65 vCPU-minutes."]}}